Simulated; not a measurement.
{"step": "Zr(CH3CH(CH2)CH3)F3* + H* → ZrF3* + CH3CH(CH3)CH3*", "abbreviations": {"CH3CH(CH2)CH3": "isobutyl, C4H9"}, "face": "D0₂₃-ZrAl₃(110)", "about": "Part of a network of reactions for the thermal atomic layer deposition of ZrAl3 on itself. The slab was cut from the crystal at rev-vdW-DF2's lattice (a = 4.007, c = 17.296 Å), and is 8.6 Å thick, with its lowest 57% of atoms held and Al outermost. In rev-vdW-DF2 it had the lowest surface energy of 26 endings of 5 low-index faces that aren't polar, each in its smallest cell, at chemical potentials midway between those of the film's equilibria with its two neighbouring solids. In rev-vdW-DF2's tests of this slab with Cl, CO and an adatom, a finer k-mesh than the energies' moved an energy of adsorption by up to 0.03 eV (1.9%), a wider cell (where the site was the same) by 0.01 eV (0.7%), and more held layers by 0.05 eV (3.6%), where the percentages are of those energies' mean size. The film is taken to be this form of the crystal, though it may grow in another, or be amorphous.", "method": "Plane-wave PAW DFT in our DFT code. rev-vdW-DF2 made the structures and vibrations, from starts that learned potentials proposed, and r²SCAN+rVV10, optB88-vdW and RPBE are single points on those structures. optB88-vdW is close kin to rev-vdW-DF2, so their agreement shows little, and RPBE has no dispersion, so it binds large fragments too weakly. A star marks what is adsorbed. Each fragment is alone in its cell on a clean face, where a film that grows is crowded and rough. Energies are electronic, with no zero-point energy unless they say so. The slab is Al66Zr18, with its lowest 48 atoms held, in a cell of 1.47 nm² by 27.5 Å, with a dipole correction. Its k-mesh is 2×2 shifted for structures and 3×3 shifted for energies, which are extrapolated from a Gaussian smearing of 0.2 eV. Each energy had a search for lower electronic states. rev-vdW-DF2's also tested for a magnet, and the other methods have spin only where it found one. Wavenumbers are with the slab held still, so by the reduced mass the stretch of a bond to one of its atoms is too low, by up to about half where that atom is much the lighter. Reactants and products are each at their lowest found, and apart, from runs that aren't among those timed here. Atoms count as bonded within 1.22 times the sum of their covalent radii plus 0.1 Å, and hollows of different stacking aren't told apart.", "search": "The learned potential PET-MAD began 36 scans and 80 guesses with the bonds half made, and refined the lowest, which it also tried at 24 other places. Another learned potential climbed from 32 copies of the lowest tops. DFT tried 3 of the lowest paths, and a lower one may exist. Moves between sites and conformers are taken to be faster than the step. One calculator jumped between all these structures, which is the likely cause of any warning on its trajectory's energy.", "known_errors": ["Against 15 barriers of small molecules on Ru, Rh, Ir and NiAl, derived from measurements (three are those of functionals that match molecular beams, one of them RPBE), the mean absolute error was 0.41 eV (46% of the mean size) in rev-vdW-DF2, 0.50 (55%) in r²SCAN+rVV10, 0.35 (39%) in optB88-vdW and 0.16 (18%) in RPBE. On average rev-vdW-DF2 put the 7 from the gas 0.56 eV (77%) too low, the 5 splittings on the surface 0.29 eV (31%) too low and the 3 recombinations 0.28 eV (22%) too high. In rev-vdW-DF2, 29 differences between them of over 0.2 eV (0.87 on average) were 58% off, and 86% had the right sign. So rev-vdW-DF2 missed our pass mark (0.2 eV and 25%, with differences under 50% off and 85% right in sign). RPBE met it. Trends between faces are barely tested. No measured case had a halogen, a precursor or a large ligand, or was on Mo or a silicide.", "In all 26 whole reactions that were checked against tabulated enthalpies (of metal halides, carbonyls and RuO₄), all four methods put the way from the gaseous precursor to the film too far uphill, by a mean 1.6 to 1.9 eV a molecule (47% to 57% of the mean size). Their spread doesn't show this error, and how it's shared among the steps is unknown.", "A random 162 steps were searched again on PET-MAD alone, about three times as hard and from another seed. In rev-vdW-DF2 its top was over 0.1 eV lower (about 14% of a typical barrier) in 24, and that much higher in 11. Only 10 of the lower ones were converged saddles that lead to the products, and those were at most 0.5 eV lower.", "As a test of the program alone, VASP made r²SCAN+rVV10 single points on the same structures for 1099 steps of smaller fragments without spin. Its barriers differed from our DFT code's by a mean 0.004 eV (0.6% of their mean size), and by at most 0.03."], "outcome": "The top is a saddle that was converged on DFT's forces, with a negative curvature along its mode. DFT relaxations from its two sides gave the structures before and after it. Those could stop at 0.05 eV/Å, so either may be a shelf and no true minimum.", "top_above_the_reactants_eV": {"r²SCAN+rVV10": 1.48, "optB88-vdW": 1.37, "RPBE": 1.1}, "reaction_energy_eV": {"rev-vdW-DF2": 0.32, "r²SCAN+rVV10": 0.47, "optB88-vdW": 0.31, "RPBE": -0.19, "range": "0.66 eV, 205% of their mean size (0.16 eV without RPBE)", "signs": "differ, but only by RPBE's"}, "rates": {"about": "By transition-state theory, at kT/h over the highest in free energy of the top and the two sides, with no tunnelling, diffusion or count of equivalent paths. Where two fragments meet, a constant is per site, and is to be multiplied by both coverages. The adsorbate's atoms vibrate harmonically on a rigid slab, with imaginary modes and those under 50 cm⁻¹ raised to that, which understates the entropy of what is loosely bound.", "°C": [200, 300, 400], "forward": {"rev-vdW-DF2_zero_point_change_to_the_top_eV": -0.03, "rev-vdW-DF2_prefactor_over_the_top_at_300_°C_per_s": "1.8e+14", "log10_rate_constant_per_s": {"rev-vdW-DF2": [0.0, 2.6, 4.4], "r²SCAN+rVV10": [-1.3, 1.5, 3.4], "optB88-vdW": [-0.1, 2.4, 4.2], "RPBE": [2.7, 4.8, 6.2], "range": [4.0, 3.3, 2.8], "range_without_RPBE": [1.3, 1.1, 1.0]}}, "backward": {"rev-vdW-DF2_zero_point_change_to_the_top_eV": -0.17, "rev-vdW-DF2_prefactor_over_the_top_at_300_°C_per_s": "4.6e+11", "log10_rate_constant_per_s": {"rev-vdW-DF2": [2.5, 4.1, 5.3], "r²SCAN+rVV10": [2.6, 4.2, 5.4], "optB88-vdW": [2.2, 3.9, 5.1], "RPBE": [-0.3, 1.8, 3.3], "range": [2.9, 2.4, 2.1], "range_without_RPBE": [0.4, 0.3, 0.3]}}}, "in_rev-vdW-DF2": {"apart": {"Zr(CH3CH(CH2)CH3)F3*": "Zr to 4 Al and 1 Zr; C to 1 Al; F to 1 Al (×3)", "H*": "H to 2 Al", "ZrF3*": "Zr to 5 Al; F to 1 Al (×2)", "CH3CH(CH3)CH3*": "no bond to the slab"}, "along_the_path": {"before": {"eV_against_the_top_on_the_structures_mesh": -1.07, "parting_Zr1–C2_Å": 2.24, "forming_C2–H18_Å": 2.6, "bonded": "Zr to 5 Al; F to 1 Al (×3); H to 1 Al"}, "top": {"eV_against_the_top_on_the_structures_mesh": 0.0, "parting_Zr1–C2_Å": 2.41, "forming_C2–H18_Å": 1.61, "bonded": "Zr to 5 Al; F to 1 Al (×2); H to 1 Al"}, "after": {"eV_against_the_top_on_the_structures_mesh": -1.05, "parting_Zr1–C2_Å": 4.06, "forming_C2–H18_Å": 1.1, "bonded": "Zr to 5 Al; F to 1 Al (×2)"}}, "at_the_top": {"bonds_to_the_slab_Å": {"Zr1–Al(s)": [2.89, 3.02, 3.03, 3.09, 3.15], "F16–Al(s)": [1.84], "F17–Al(s)": [1.82], "H18–Al(s)": [1.92]}, "own_bonds_Å": {"Zr1–C2": 2.41, "C2–C5": 1.53, "C5–C7": 1.53, "C5–C11": 1.53, "Zr1–F15": 1.94, "Zr1–F16": 2.19, "Zr1–F17": 2.19, "Zr1–H18": 1.98}, "bader_charge_e": -1.16, "bader_charges_e": {"Zr1": 2.0, "C2": -0.29, "C5": 0.08, "C7": 0.01, "C11": 0.03, "F15": -0.69, "F16": -0.9, "F17": -0.89}, "work_function_eV": {"clean": 4.21, "with_it": 4.39}, "largest_move_of_a_slab_atom_Å": 0.23, "wavenumbers_cm-1": "922i 18 36 59 64 72 85 93 135 139 147 172 211 231 236 279 311 319 372 390 396 402 477 551 572 797 833 896 931 938 978 1019 1114 1155 1179 1288 1301 1347 1359 1374 1427 1434 1447 1451 1519 2793 2884 2915 2932 2967 2973 2995 2999 3005", "structure_Å": "Zr1 0.00 0.00 1.54; C2 0.31 1.77 3.16; H3 1.08 1.09 3.56; H4 -0.64 1.61 3.70; C5 0.78 3.22 3.23; H6 1.46 3.39 2.37; C7 -0.40 4.19 3.12; H8 -1.07 4.08 3.99; H9 -1.00 4.01 2.21; H10 -0.05 5.23 3.09; C11 1.59 3.48 4.51; H12 0.97 3.31 5.40; H13 1.94 4.52 4.54; H14 2.46 2.82 4.57; F15 -0.43 -1.42 2.80; F16 2.15 -0.24 1.87; F17 -2.17 0.27 1.62; H18 -0.10 1.97 1.61; Al(s) 0.07 -0.14 -1.34; Al(s) 0.58 -2.66 -0.03; Al(s) 2.60 -0.60 0.13; Al(s) -0.49 2.42 -0.22; Al(s) -2.55 0.39 -0.16"}}, "run_times": ["a search for a fragment's poses with the learned potential PET-MAD (101 atoms): 845 s on 16 vCPUs (Intel Xeon).", "a search for a step's saddles with the learned potential PET-MAD (102 atoms): 3,971 s on 16 vCPUs (AMD EPYC).", "rev-vdW-DF2 search for a saddle and its ends in our DFT code, with the learned potential PET-MAD choosing the steps, 2 runs (102 atoms): 477 to 2,226 s each on 16 vCPUs (AMD EPYC, Intel Xeon).", "rev-vdW-DF2 relaxation of a slab in our DFT code (84 atoms): 34 s on 16 vCPUs (Intel Xeon).", "rev-vdW-DF2 single point on a slab in our DFT code, with a search for lower electronic states, 3 runs (84 to 102 atoms): 20 to 553 s each on 16 vCPUs (AMD EPYC, Intel Xeon).", "r²SCAN+rVV10 single point on a slab in our DFT code, with a search for lower electronic states, 2 runs (84 to 102 atoms): 112 to 315 s each on 16 vCPUs (AMD EPYC, Intel Xeon).", "optB88-vdW single point on a slab in our DFT code, with a search for lower electronic states, 2 runs (84 to 102 atoms): 54 to 71 s each on 16 vCPUs (AMD EPYC).", "RPBE single point on a slab in our DFT code, with a search for lower electronic states, 2 runs (84 to 102 atoms): 30 to 76 s each on 16 vCPUs (AMD EPYC, Intel Xeon).", "searches for saddles and their ends with a learned potential, and not DFT (102 atoms): 7 s on one shared H100.", "rev-vdW-DF2 force constants of an adsorbate by finite differences in our DFT code, 3 runs (102 atoms): 484 to 1,257 s each on 16 vCPUs (AMD EPYC, Intel Xeon)."]}